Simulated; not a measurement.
{"formula": "AgSO3F", "space_group": "P2_1", "property": "point defect", "of": {"defect": "N on O's site", "site": ["O", "2a", 0.0593, 0.2676, 0.7523]}, "method": {"name": "HSE06 supercell at one k-point, with the atoms held where r²SCAN left them after a search in PBEsol, and corrected for its size", "program": "VASP 6.6.1, with our DFT code for the band gap and the permittivities, and pydefect 0.10.1 for the correction", "known_error": "Only two deep acceptors' levels were checked, which were 0.06 and 0.13 eV deeper than measured; it binds localised holes less deeply than our study in r²SCAN, by up to 2 eV in the widest gaps."}, "notes": ["Only the nearest neighbours are listed, so longer bonds may be left out.", "The remaining notes are on the crystal's structure and ground state.", "r²SCAN puts Cu's and Ag's filled d levels too high, so such a compound's gap is typically 0.8 to 1.5 eV too narrow, and can close."], "caution": "Some of these results are doubtful; see the notes after them.", "structure": {"cell": {"a": 5.402, "b": 8.205, "c": 7.57, "beta": 94.94}, "sites": [["Ag", "2a", 0.2074, 0, 0.1942], ["Ag", "2a", 0.2076, 0.5253, 0.2227], ["S", "2a", 0.2742, 0.2844, 0.6511], ["S", "2a", 0.3231, 0.7619, 0.8228], ["O", "2a", 0.0593, 0.2676, 0.7523], ["O", "2a", 0.2156, 0.6151, 0.8896], ["O", "2a", 0.2201, 0.9144, 0.8791], ["O", "2a", 0.2632, 0.4164, 0.5261], ["O", "2a", 0.4067, 0.2599, 0.1705], ["O", "2a", 0.488, 0.7646, 0.2457], ["F", "2a", 0.2396, 0.7582, 0.6177], ["F", "2a", 0.2587, 0.1233, 0.5315]], "relaxed_in": "r²SCAN", "starting_structure": "a calculated one from the Materials Project"}, "values": {"host_band_gap_eV": 4.39, "stable_charges": [0, -1], "further_charges_may_be_stable": true, "transition_levels": [{"charges": "0/-1", "above_valence_band_eV": 1.67, "below_conduction_band_eV": 2.72}]}, "ground_state": {"method": "r²SCAN", "program": "our DFT code", "energy_above_hull_meV_per_atom": 0, "magnetic_order": "none"}, "notes_on_the_results": {"notes": ["Charges from +1 to −1 were calculated, in a supercell of 72 atoms whose images lie 9.7 Å apart. There, at one mean-value k-point, away from Γ, VASP relaxed twelve defect structures with PBEsol, and then, with r²SCAN, the best at each charge that the defect held. A relaxation stops, often at its first step in the second functional, once it is predicted to gain under 4 meV more in the first or 8 meV in the second, and that gain is counted. One that runs out of steps may have up to 50 meV left. The size correction (after Kumagai and Oba) uses a static permittivity of 5.6 to 6.3 by axis. Of three sites it is on the one that is lowest at a charge of −1, by 0.18 and 0.38 eV in PBEsol. Its other charges were started only there, and on another site its levels may differ. Of the six sites that O has, only three were calculated.", "VASP then ran HSE06 on three of the defect's structures and on the perfect cell, with the atoms held. Those are the states that were stable in r²SCAN or might become so, and the hybrid hasn't tested any other charge. The valence-band top is the perfect cell's highest level, moved by r²SCAN's step from its k-point to the true top, and the gap of 4.4 eV is HSE06's by our DFT code.", "As the Fermi level rises through the gap, the defect's charge goes from 0 to −1. (0/−1) lies 1.67 eV above the valence-band top and 2.72 eV below the conduction-band bottom. No positive state was found to be stable in the gap (but no starting structure put a second hole into the first one's distortion).", "Counting from the valence-band top, the study from r²SCAN's energies, in the same gap, has (0/−1) at 2.27 eV. That study's energy at a charge of 0 isn't plain r²SCAN's, whose self-interaction tends to spread a carrier. The trapped hole's energy is taken from its orbital, as calculated in the same structure without that carrier.", "At a charge of −1, it has 1 S at 1.49 Å and 2 Ag at 2.18 Å, where O had 1 S at 1.45 Å, and lies 0.4 Å off the site, and one Ag atom has moved 1.3 Å towards the defect's site. At a charge of 0, with one unpaired electron and 71% of the atoms' spin on one Ag and one N, it has 1 S at 1.52 Å and 2 Ag at 2.10 to 2.21 Å, where O had 1 S at 1.45 Å, and lies 0.5 Å off the site, and one Ag atom has moved 1.0 Å towards the defect's site.", "At a charge of 0, HSE06 leaves a force of 1.3 eV/Å, net of any in the perfect cell, on an atom, so that state might gain up to some tenths of an eV by relaxing. With self-interaction taken out, the study in r²SCAN traps a hole 2.27 eV from the valence-band top, at a charge of 0. Methods can differ by half an eV or more on such a carrier, even on one structure.", "HSE06 often makes so wide a gap too narrow, by a few tenths of an eV or, in the widest, by over 2 eV, so levels may lie further from one edge or both than is given, and one just inside the true gap may be missed."]}, "run_times": {"this_property": ["Our DFT code, r²SCAN single point (24 atoms, 36 k-points): 24 s on 4 vCPUs (Intel Xeon 6975P-C).", "Our DFT code, HSE06 single point with band energies (24 atoms, 36 k-points, bands at 1 k-point): 2.5 min on 16 vCPUs (AMD EPYC).", "Our DFT code, r²SCAN single point with band energies (24 atoms, 60 k-points, bands at 4 k-points): 18 s on 4 vCPUs (AMD EPYC 9R45).", "Our DFT code, r²SCAN DFPT Γ-point phonons, permittivity and Born charges with their ground state (24 atoms, 36 k-points, further k-points of its own for the field's response): 7 s on one H100 GPU.", "pydefect, finite-size charge corrections, 18 runs: 2 to 5 s each on 4 vCPUs, summing to 55 s.", "Its runs, timed or not, include those on the perfect crystal, and the semilocal search for the defect's structures."]}}